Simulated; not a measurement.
{"formula": "Mg(H2PO2)2·6H2O", "space_group": "P4_2/nmc", "property": "orbital make-up of the electronic states", "method": {"name": "r²SCAN+rVV10, with Löwdin's projections of the states", "program": "our DFT code", "known_error": "In our tests on 61 crystals, our DFT code and VASP agreed within 0.05 eV on a centre and 1 point on a share nine times in ten, but another choice of orbitals often changes a share by 10 to 60% of itself, and typically moves a centre by 0.1 eV, or by 0.3 for an early metal's d and 0.7 for a metal's p."}, "notes": ["Our DFT code projects the states on free atoms' orbitals, made orthogonal by Löwdin's method, and our own script averages over energy, so counts and shares are approximate.", "A shell's centre is the mean energy of the middle 80% of its filled states, over all its element's atoms, and its marks are the means around their 10% and 90% points. Its count includes its share of the bonds, so a formally empty shell has one too.", "What a shell has below the lowest energy that is counted, as in the 2s bands of N, O and F, is left out, so its count can be short.", "Energies are from the valence-band top, and states are counted down to −12 eV. A shell may have gaps between its marks, so its centre is a mean and needn't be a level. Weight in a distant band can pull a mark far out, and the centre too.", "The shares of the highest filled and the lowest empty state are means over any states that are degenerate with them. Those within 0.3 eV can differ, since a flatter band nearby can outweigh that state.", "The remaining notes are on the crystal's structure and ground state.", "In a crystal of molecules, the gap in r²SCAN+rVV10 was typically 35 to 45% narrower than by G₀W₀ in our tests."], "caution": "Some of these results are doubtful; see the notes after them.", "structure": {"origin_choice": 2, "cell": {"a": 7.128, "c": 10.392}, "sites": [["Mg", "2a", 0.75, 0.25, 0.75], ["H", "8g", 0.25, 0.0942, 0.5767], ["H", "8g", 0.25, 0.6373, 0], ["H", "16h", 0.064, 0.0439, 0.8069], ["P", "4d", 0.25, 0.25, 0.4938], ["O", "4c", 0.75, 0.25, 0.5542], ["O", "8f", 0.0456, 0.9544, 0.25], ["O", "8g", 0.25, 0.0695, 0.9155]], "relaxed_in": "r²SCAN+rVV10", "starting_structure": "a measured one from the Crystallography Open Database"}, "values": {"filled_shells": {"H 1s": {"electrons_per_atom": 0.5, "centre_eV": -5.22, "lower_mark_eV": -8.0, "upper_mark_eV": -0.5}, "P 3p": {"electrons_per_atom": 1.9, "centre_eV": -4.6, "lower_mark_eV": -7.4, "upper_mark_eV": -2.9}, "O 2p": {"electrons_per_atom": 5.1, "centre_eV": -2.74, "lower_mark_eV": -6.9, "upper_mark_eV": -0.5}}, "shares_within_0.3_eV_of_the_valence_band_top_percent": {"O 2p": 74, "H 1s": 21, "P 3p": 2, "the rest": 3}, "shares_within_0.3_eV_of_the_conduction_band_bottom_percent": {"H 1s": 36, "P 3p": 15, "O 2p": 6, "the rest": 42}, "shares_of_the_highest_filled_state_percent": {"O 2p": 75, "H 1s": 20, "P 3p": 2, "the rest": 3}, "shares_of_the_lowest_empty_state_percent": {"H 1s": 34, "P 3p": 22, "O 2p": 4, "the rest": 40}}, "ground_state": {"method": "r²SCAN+rVV10", "program": "our DFT code", "energy_above_hull_meV_per_atom": 34, "magnetic_order": "none"}, "notes_on_the_results": {"notes": ["The rest of the states lies in shells that aren't named, such as most elements' outer s, or in no orbital, as between the atoms. At the conduction-band bottom it is so large that the named shells are a poor description. Most metals' empty p shells aren't projected on, so their neighbours' counts and shares take in part of that weight."]}, "run_times": {"this_property": ["Our DFT code, r²SCAN+rVV10 single point with density of states (58 atoms, 48 k-points, 384-point k-mesh for the density of states): 41 s on 16 vCPUs (AMD EPYC)."]}}